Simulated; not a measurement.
{"formula": "Gd2C2BrCl", "space_group": "Cm", "property": "altermagnetism and spin splitting", "method": {"name": "r²SCAN+rVV10", "program": "dft", "known_error": "Its classing of a given order agreed with a second analysis for all 137 antiferromagnets in our tests, so it is as sure as the calculated order and structure."}, "notes": ["The remaining notes are on the crystal's structure and ground state.", "Without a U, r²SCAN+rVV10 can turn an insulating oxide or halide with moments into a metal."], "caution": "The crystal's structure or ground state is in some doubt; see the notes after the results.", "structure": {"cell": {"a": 6.969, "b": 3.808, "c": 9.633, "beta": 94.96}, "sites": [["Gd", "2a", 0, 0, 0], ["Gd", "2a", 0.2881, 0, 0.3107], ["C", "2a", 0.5701, 0, 0.1944], ["C", "2a", 0.7177, 0, 0.1161], ["Br", "2a", 0.3179, 0, 0.8032], ["Cl", "2a", 0.9648, 0, 0.4864]], "relaxed_in": "r²SCAN+rVV10", "starting_structure": "a calculated one from the Open Quantum Materials Database"}, "values": {"is_altermagnet": false, "largest_spin_moment_within_a_sphere_μB": 6.9}, "ground_state": {"method": "r²SCAN+rVV10", "program": "dft", "energy_above_hull_meV_per_atom": 1, "magnetic_order": "antiferromagnetic"}, "notes_on_the_results": {"notes": ["In the calculated order, spins are opposed in all of the Gd1–Gd2 pairs at 3.46 Å and in none of the Gd1–Gd1 pairs at 3.81 Å. An element's sites are numbered as they come in the structure. The real crystal's pattern can be another.", "It isn't an altermagnet, since a translation takes one spin's atoms to the other's, which makes the two spins' bands the same at every k-point. None of the orders that were searched is one.", "The remaining notes are on the crystal's structure and ground state.", "r²SCAN+rVV10 can choose the wrong magnetic order in a metal."]}}